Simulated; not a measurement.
{"formula": "SrMgBiF", "space_group": "P4/nmm", "property": "lattice thermal conductivity", "of": {"temperature_K": 600}, "method": {"name": "the phonons' Boltzmann equation with three-phonon, four-phonon and isotope scattering, and wave-like tunnelling between branches, on forces from r²SCAN+rVV10", "program": "The DFT code, phono3py 4.13 and FourPhonon 1.3, with our own scripts for the force constants", "known_error": "In our test of r²SCAN near 300 K on 7 crystals with such strongly damped phonons, it was typically a factor of 1.4 from the measured value, and mostly too low."}, "notes": ["The crystal is taken as perfectly ordered, and any mixing of its elements on one kind of site, as in a solid solution, would usually lower the conductivity, and greatly if their masses differ widely.", "The conductivity is a mean over directions, for the perfect lattice as it is at 0 K, whether or not that survives to this temperature.", "The force constants were fitted to the forces in 90 randomly displaced supercells, with Born charges found by perturbation theory with r²SCAN.", "The strongest bonds set the cubic forces' share, which says little of a loosely held atom.", "The carriers' medians are weighted by the heat that each mode carries, and that of the free path needn't be the product of the other two. These medians follow whichever modes still carry the heat, so more scattering can raise them.", "Branches are counted from the lowest at each wavevector.", "The phonons' mesh has 1,183 wavevectors, and a listed mode's share of the heat is that of all its equivalent wavevectors together. The modes nearest Γ also stand for the longer waves that the mesh misses, so their shares, and those of the lowest frequencies, depend on the mesh. The four-phonon rates are sampled at random, so the lifetime and share of a mode that is scattered mostly that way can be far off.", "Tunnelling between branches is in the conductivity, and is left out of the shares of the heat and of the medians.", "Wavevectors q are in the reciprocal axes of the conventional cell.", "The vibrations are calculated without spin–orbit coupling, which can shift them with such heavy atoms.", "The remaining notes are on the crystal's structure and ground state.", "Without spin–orbit coupling, the gap in r²SCAN+rVV10 of a compound of Pb, Bi or Po can be far wider than the real one, as it is in PbTe and Bi₂Te₃.", "With spin–orbit coupling a gap in r²SCAN+rVV10 is usually too narrow, so it needn't be nearer the real one than the gap without."], "caution": "Some of these results are doubtful; see the notes after them.", "values": {"conductivity_W_per_m_K": 1.4, "conductivity_by_axis_W_per_m_K": {"a": 1.6, "b": 1.6, "c": 0.99}, "isotopically_pure_conductivity_W_per_m_K": 1.4, "conductivity_in_100_nm_grains_W_per_m_K": 1.2, "conductivity_by_axis_within_one_100_nm_grain_W_per_m_K": {"a": 1.3, "b": 1.3, "c": 0.76}, "frequency_below_which_heat_is_carried_in_100_nm_grains_cm-1": {"50%": 54, "90%": 218}, "percent_of_heat_by_the_lowest_three_branches_in_100_nm_grains": 56, "lattice_thermal_diffusivity_mm2_per_s": 0.81, "isochoric_heat_capacity_MJ_per_m3_K": 1.7, "heat_carriers": {"median_free_path_nm": 6.9, "median_speed_km_per_s": 1.8, "median_lifetime_ps": 4.9, "percent_of_heat_capacity_that_carries_half_the_heat": 2.4}, "frequency_below_which_heat_is_carried_cm-1": {"50%": 45, "90%": 205}, "percent_of_heat_by_frequency_cm-1": {"0 to 25": 25, "25 to 50": 30, "50 to 75": 18, "75 to 100": 9, "100 to 125": 2, "125 to 150": 1, "150 to 175": 0, "175 to 200": 4, "200 to 225": 4, "225 to 250": 3, "over 250": 4}, "percent_of_heat_by_branch": {"1": 21, "2": 14, "3": 28, "4": 4, "5": 5, "6": 3, "7 to 24": 24}, "modes_that_carry_the_most_heat": [{"branch": 3, "at": "q = (1/13, 0, 0)", "equivalent_wavevectors": 4, "frequency_cm-1": 23, "speed_km_per_s": 3.8, "lifetime_ps": 26, "percent_of_heat": 4.3}, {"branch": 3, "at": "q = (0, 0, 1/7)", "equivalent_wavevectors": 2, "frequency_cm-1": 15, "speed_km_per_s": 3.0, "lifetime_ps": 84, "percent_of_heat": 3.7}, {"branch": 1, "at": "q = (1/13, 0, 1/7)", "equivalent_wavevectors": 8, "frequency_cm-1": 14, "speed_km_per_s": 1.8, "lifetime_ps": 52, "percent_of_heat": 3.1}, {"branch": 3, "at": "q = (1/13, 0, 1/7)", "equivalent_wavevectors": 8, "frequency_cm-1": 28, "speed_km_per_s": 3.6, "lifetime_ps": 11, "percent_of_heat": 2.7}, {"branch": 1, "at": "q = (1/13, 0, 0)", "equivalent_wavevectors": 4, "frequency_cm-1": 11, "speed_km_per_s": 1.9, "lifetime_ps": 46, "percent_of_heat": 2.0}, {"branch": 3, "at": "q = (1/13, 1/13, 0)", "equivalent_wavevectors": 4, "frequency_cm-1": 29, "speed_km_per_s": 3.4, "lifetime_ps": 15, "percent_of_heat": 1.7}, {"branch": 2, "at": "q = (1/13, 1/13, 0)", "equivalent_wavevectors": 4, "frequency_cm-1": 20, "speed_km_per_s": 2.3, "lifetime_ps": 27, "percent_of_heat": 1.4}, {"branch": 3, "at": "q = (1/13, 1/13, 1/7)", "equivalent_wavevectors": 8, "frequency_cm-1": 34, "speed_km_per_s": 3.3, "lifetime_ps": 7.1, "percent_of_heat": 1.3}], "heat_capacity_weighted_anharmonic_linewidth_percent_of_frequency": 5.8, "cubic_forces_at_classical_thermal_displacements_percent_of_harmonic": 29, "four_phonon_percent_of_heat_carrying_phonons_scattering": 15, "tunnelling_percent_of_conductivity": 11}, "structure": {"origin_choice": 2, "cell": {"a": 4.508, "c": 9.441}, "sites": [["Sr", "2c", 0.25, 0.25, 0.3763], ["Mg", "2a", 0.75, 0.25, 0], ["Bi", "2c", 0.25, 0.25, 0.8041], ["F", "2b", 0.75, 0.25, 0.5]], "relaxed_in": "r²SCAN+rVV10", "starting_structure": "a calculated one from the Alexandria database"}, "ground_state": {"method": "r²SCAN+rVV10", "program": "dft", "energy_above_hull_meV_per_atom": 14, "magnetic_order": "none"}, "notes_on_the_results": {"notes": ["The conductivity would be 20% higher without four-phonon scattering, and 2% lower in the relaxation-time approximation.", "Our own correction for the longest sound waves, which phono3py's mesh samples poorly, gives 9% of the conductivity.", "The grains' walls are taken to scatter every phonon. The conductivity in grains includes 0.15 W/(m K) of tunnelling, which was calculated again with the walls' scattering added to the modes' widths. The values by axis within one grain include tunnelling.", "Tunnelling isn't calculated again for the mean values without four-phonon scattering and with one isotope of each element, but is held at 0.15 W/(m K).", "By the fitted force constants, the lowest optical mode at Γ is 66 cm⁻¹, moving the atoms mostly perpendicular to c, with 59% of its kinetic energy on Sr, 27% on Bi and 10% on F; and the lowest mode of the waves that double the cell, at Z, is 34 cm⁻¹, moving the atoms mostly perpendicular to c, with 88% of its kinetic energy on Bi and 11% on Mg. Under 40 cm⁻¹ the fit can be off by tens of cm⁻¹, and can hide a weak instability. A mode can be low because its atoms are heavy, so these shares needn't show which atom is held most loosely.", "At 600 K its phonons are strongly damped. Heat then also shifts their frequencies, which is left out, and can change the value by a third or more.", "A separate calculation of its harmonic spectrum, by frozen waves, found no imaginary mode at its own wavevectors."]}, "run_times": {"this_property": ["Drawing of randomly displaced supercells: 1 s on 4 vCPUs (AMD EPYC).", "r²SCAN+rVV10 single point, 80 runs: from 6 s (32 atoms, 2×2×2 k-mesh) to 32 s (40 atoms, 3×3×3 k-mesh) on 16 vCPUs, summing to 15 min.", "r²SCAN+rVV10 single point, 14 runs (24 atoms, 12 k-points): 14 to 25 s each on 4 vCPUs, summing to 4.6 min.", "r²SCAN DFPT permittivity and Born charges with their ground state (8 atoms, 128 k-points, 432-point k-mesh for the density and further k-points of its own for the field's response): 40 s on 16 vCPUs (AMD EPYC).", "phono3py and FourPhonon, phonon Boltzmann transport with three-phonon scattering and randomly sampled four-phonon processes, after a fit of force constants to given forces (8 atoms, 1,183 three-phonon q-points): 2.2 min on 16 vCPUs (AMD EPYC).", "Together these used 5.0 vCPU-hours."]}}